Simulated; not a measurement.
{"title": "SH* → S* + H*, at two bonded surface atoms (Ga–SH and P–H) on GaP(110)", "sort": "decomposition of an adsorbed fragment", "process": "epitaxy on GaP from the vapour, or its doping, pretreatment or contamination", "equation": "SH* → S* + H*", "surface": "GaP(110): unreconstructed, and the face of cleavage rather than the usual one of growth. It is clean but for the reacting site. The site is two bonded surface atoms (Ga and P), of which the first bears SH and the second H. In the equation, * marks a group on the surface.", "series": [{"series": "decomposition of an adsorbed fragment, as the reaction changes (crystal: GaP; face: (110); cover of the other sites: none; site: two bonded surface atoms; other atom's group: H)", "what_changes": "the reaction", "here": "SH* → S* + H*, at two bonded surface atoms (Ga–SH and P–H)"}, {"series": "decomposition of an adsorbed fragment, as the crystal changes (reaction: SH* → S* + H*; face: (110); cover of the other sites: none; site: two bonded surface atoms; other atom's group: H)", "what_changes": "the crystal", "here": "GaP, at two bonded surface atoms (Ga–SH and P–H)"}], "method": {"slab": "The slab has 5 atomic layers, and was built at the bulk's r²SCAN+rVV10 lattice constants. Its lowest layer is held, as is the underside's ending of H. The top's reconstruction and cover were chosen, and weren't tested against others. For this record DFT relaxed all but the 24 held atoms of the slab's 75 (Ga₃₀P₃₀H₁₄S), in a periodic cell of 11.53 by 10.87 Å at 90° (1.25 nm²) that is 25 Å high. Any DFT that went into making the slab beforehand, as for its lattice constants, was done in our DFT code, another plane-wave PAW code.", "dft": "Plane-wave PAW DFT in VASP 6.6.1, with a cutoff of 500 eV, a 2×2 mesh of k-points shifted from Γ by 0.5 and 0.5 of a step, Gaussian smearing of 0.02 eV and a dipole correction. The PAW datasets are VASP's Ga_d, H_GW, P_h and S_h, whose projectors are applied in real space on slabs. Structures were converged on r²SCAN+rVV10's own forces, to 0.03 eV/Å unless a doubt says otherwise, by our optimiser, in which a learned potential only chooses the next point, or for some of this step's minima by a preconditioned L-BFGS on DFT's forces alone. Each energy is then a single point from a fresh start, with its total moment held at a whole number. Where a closed shell on a slab had orbitals that polarise easily, or a narrow gap, a start with opposed moments was tried too, and a triplet if that won, if the gap was narrow or, in r²SCAN+rVV10, if one atom had filled and empty levels close together. A molecule with a small gap was tried at other total moments. Other methods began from r²SCAN+rVV10's moments, and on a slab kept an open shell's total. The lowest state is given, and that search can miss a lower one. The values in HSE06-D3(BJ), rev-vdW-DF2 and RPBE are such single points on r²SCAN+rVV10's structures, and not those methods' own minima or saddles. RPBE has no dispersion term, so can put a state that dispersion binds, as it does a large adsorbed molecule, far too high. Short launches in RPBE start each run, seed its spins, and print the charges of r²SCAN+rVV10's orbitals, which they then hold still. Their energies and forces, of which VASP can warn, aren't used.", "search": "Paths were searched with the potential PET-MAD (PET-MAD-S 1.6, learned from r²SCAN without spin), with D3(BJ) added. From 21 choices of reacting atoms it relaxed 97 poses with the bonds half made, tried to climb from 16 of them to saddles, and drove the bonds from 10 other starts, and found 23 paths, repeats included. The choices were of these sorts: the group's H moves to a surface P atom that is bonded to its site, and its S atom bonds to a surface P atom that is bonded to its site; the group's H moves to a surface P atom that is bonded to its site, and its S atom bonds to a surface P atom that is three or more bonds from its site; the group's H moves to a surface P atom that is bonded to its site, and its S atom bonds to a surface Ga atom that is two bonds from its site; the group's H moves to a surface P atom that is three or more bonds from its site, and its S atom bonds to a surface P atom that is bonded to its site; the group's H moves to a surface P atom that is three or more bonds from its site, and its S atom bonds to a surface P atom that is three or more bonds from its site; the group's H moves to a surface P atom that is three or more bonds from its site, and its S atom bonds to a surface Ga atom that is two bonds from its site; the group's H moves to a surface Ga atom that is two bonds from its site, and its S atom bonds to a surface P atom that is bonded to its site; the group's H moves to a surface Ga atom that is two bonds from its site, and its S atom bonds to a surface P atom that is three or more bonds from its site. 3 of the lowest paths were then tried in DFT. The record gives one that runs downhill from the gas if there is one, and otherwise the lowest, preferring those without side reactions. Each saddle has a negative curvature in DFT, and was followed down on both sides. A lower path, or another reaction altogether, may exist.", "zero_point_terms": "They are harmonic, from the vibrations of 12 atoms at and around the reacting bonds, with all the others held. Each is for r²SCAN+rVV10's own states, and needn't suit a method whose value is between others. DFT's are from central differences of 0.03 Å, which soften the turning of an X–H, so that a free H₂'s or HF's reads up to about 200i cm⁻¹. "}, "known_errors": ["This sort of step missed our check against measurements. Against a barrier that we estimated from the measured lifetime of SiH₃ on Si(001) and an assumed prefactor, with zero-point terms added and the lowest of our mechanisms, r²SCAN+rVV10 was 0.34 eV too low (36% of its size). On the same structures the error was 0.34 eV (37%) in HSE06-D3(BJ), 0.53 eV (56%) in rev-vdW-DF2, 0.40 eV (43%) in RPBE. These checks, and any counts of repeated searches, are from calculations in our DFT code, another code. On our DFT code's structures for 81 cases, VASP's barriers and energies differed from that code's by a mean 0.016 eV in r²SCAN+rVV10 (1.4% of their mean size), by 0.009 eV or less in HSE06-D3(BJ) and RPBE (under 1%), and by 0.031 eV in rev-vdW-DF2 (3%). In the 38 quickest of 64 cases that were repeated whole, r²SCAN+rVV10's values differed by a median 0.013 eV (1%). But three of those searches ended with another path or site, and had values up to fourfold, or 1.5 eV, apart.", "In 94 random steps of this kind, a second search with two to four times the tries found a path more than 0.1 eV lower, or one with no barrier, in 6, where barriers averaged 1.0 eV. Six slower ones hadn't ended, and neither search can find a mechanism that wasn't among its routes.", "In our DFT code, a finer k-mesh moved barriers and reaction energies by under 0.01 eV on average (under 1%), and by 0.17 eV at most.", "Energies are electronic ones, extrapolated to no smearing, with no zero-point, thermal or entropy terms and no spin–orbit coupling. They hold for this slab and coverage, and the slab's size wasn't varied for this case."], "reacting_bonds": {"site_and_mechanism": "the group's H moves to a surface P atom that is three or more bonds from its site, and its S atom bonds to a surface Ga atom that is two bonds from its site", "bonds_to_form": ["H75–P8", "S74–Ga4"], "bonds_to_break": ["S74–H75"]}, "outcome": "Two saddles were found on the path.", "values": [{"quantity": "barrier", "definition": "The energy of saddle 2 less that of the path's start. It's the path's largest rise from a minimum to a later saddle.", "eV": {"r²SCAN+rVV10": 0.74, "HSE06-D3(BJ)": 0.78, "rev-vdW-DF2": 0.64, "RPBE": 0.75}, "agreement": "The slab's 3 methods with dispersion span 0.14 eV, or 19% of r²SCAN+rVV10's value.", "zero_point_term_to_add_eV": {"r²SCAN+rVV10": -0.05}}, {"quantity": "reverse barrier", "definition": "The energy of saddle 1 less that of intermediate 1. It's the largest such rise on the way back from the path's end. In HSE06-D3(BJ), another of the path's saddles or minima gives a larger value, which is the one given.", "eV": {"r²SCAN+rVV10": 0.02, "HSE06-D3(BJ)": 0.04, "rev-vdW-DF2": 0.03, "RPBE": 0.02}, "agreement": "The slab's 3 methods with dispersion span 0.02 eV.", "zero_point_term_to_add_eV": {"r²SCAN+rVV10": -0.01}}, {"quantity": "reaction energy", "definition": "The energy of the path's end less that of the surface before the step. It's negative where the step releases energy. The product is the minimum in which this path ends, and may not be the lowest.", "eV": {"r²SCAN+rVV10": 0.7, "HSE06-D3(BJ)": 0.71, "rev-vdW-DF2": 0.59, "RPBE": 0.71}, "agreement": "The slab's 3 methods with dispersion agree on the sign, and span 0.12 eV, or 17% of r²SCAN+rVV10's value. RPBE, without dispersion, has the same sign as r²SCAN+rVV10.", "zero_point_term_to_add_eV": {"r²SCAN+rVV10": 0.0}}, {"quantity": "reaction energy to the lowest product found", "definition": "The same equation's energy, to the lowest product found, which DFT relaxed from a like state that this or another case had reached on the same face. This case's series take this value. Its route or site, before it relaxed: as the same step's on GaAs(110), with this crystal's elements put in. In it S74 is bonded to P9 and Ga5; H75 is bonded to Ga11.", "eV": {"r²SCAN+rVV10": 0.33, "HSE06-D3(BJ)": 0.37, "rev-vdW-DF2": 0.2, "RPBE": 0.32}, "agreement": "The slab's 3 methods with dispersion agree on the sign, and span 0.17 eV, or 52% of r²SCAN+rVV10's value. RPBE, without dispersion, has the same sign as r²SCAN+rVV10."}], "rate_constants": {"about": "log₁₀ of rates in s⁻¹ over one saddle at one site, by harmonic transition-state theory. Each takes its method's energies, and r²SCAN+rVV10's quantum vibrations of the atoms that the zero-point terms cover, with those under 50 cm⁻¹ raised to that. The spread is that of the methods with dispersion. It isn't the whole error, since tunnelling, other paths, anharmonic motion and the other atoms' entropy are left out. None is given where a barrier is too low for the theory, or from a molecule that the method binds by under 3kT. They haven't been checked against measurements, and aren't rates of growth or etching.", "tables": [{"of": "From the path's start over saddle 2.", "rates": [{"celsius": 400, "log10_per_second": {"r²SCAN+rVV10": 6.5, "HSE06-D3(BJ)": 6.3, "rev-vdW-DF2": 7.3, "RPBE": 6.5}, "spread_in_decades": 1.0}, {"celsius": 550, "log10_per_second": {"r²SCAN+rVV10": 7.5, "HSE06-D3(BJ)": 7.2, "rev-vdW-DF2": 8.1, "RPBE": 7.4}, "spread_in_decades": 0.9}, {"celsius": 700, "log10_per_second": {"r²SCAN+rVV10": 8.1, "HSE06-D3(BJ)": 7.9, "rev-vdW-DF2": 8.7, "RPBE": 8.1}, "spread_in_decades": 0.8}]}]}, "notes": ["HSE06-D3(BJ)'s exact exchange is on VASP's coarser grid (PRECFOCK = Fast). "], "states": {"about": "All of these are r²SCAN+rVV10's, unless a key names another method. An atom's number is its place in the cell, and a bonded neighbour is any atom within about 1.3 times the sum of the covalent radii, which at a saddle can be a mere contact. Energies count from the surface before the step, with any arriving gas far away. An imaginary wavenumber is from DFT's curvature along a direction that the optimiser's model gave, so its size is roughly a lower limit. Stiff vibrations are the harmonic ones above 1300 cm⁻¹, of the atoms around the reacting bonds alone. A slab's gap and edges are those of the whole thin slab at its k-points, surface states and underside included, so they aren't the material's own. Those points omit Γ, so they can overstate even the slab's gap, and serve only to compare states. The dipole is the whole cell's, and is positive where its positive end is on top. Bader's charges are from VASP's smooth valence density, in basins that critic2 found, and in tests lay up to 0.23 e from those of our DFT code (about 6% of Si's, and 10% of H's). ", "in_order": [{"state": "the surface before the step", "is": "a minimum", "energy_eV": 0.0, "lengths_Å": {"H75–P8": 5.09, "S74–Ga4": 4.82, "S74–H75": 1.34}, "stiff_vibrations_per_cm": [2399, 2651], "bonded_neighbours_Å": {"Ga4": "P1 2.27, P16 2.29, P2 2.33", "P8": "Ga10 2.31, Ga11 2.31, Ga20 2.37", "S74": "H75 1.34, Ga5 2.24", "H75": "S74 1.34"}, "bader_charges_e": {"Ga4": 0.81, "P8": -0.74, "S74": -0.4, "H75": -0.06}, "gap_eV": {"r²SCAN+rVV10": 1.88, "HSE06-D3(BJ)": 2.39}, "band_edges_from_the_vacuum_eV": {"r²SCAN+rVV10": {"highest_filled": -5.79, "lowest_empty": -3.9}, "HSE06-D3(BJ)": {"highest_filled": -6.07, "lowest_empty": -3.69}}, "dipole_e_Å": -0.28}, {"state": "the path's start", "is": "a minimum", "energy_eV": -0.03, "lengths_Å": {"H75–P8": 2.64, "S74–Ga4": 4.91, "S74–H75": 1.35}, "stiff_vibrations_per_cm": [2402, 2563], "bonded_neighbours_Å": {"Ga4": "P1 2.27, P16 2.30, P2 2.33", "P8": "Ga10 2.31, Ga11 2.32, Ga20 2.38", "S74": "H75 1.35, Ga5 2.23", "H75": "S74 1.35"}, "bader_charges_e": {"Ga4": 0.81, "P8": -0.78, "S74": -0.41, "H75": -0.05}, "gap_eV": {"r²SCAN+rVV10": 1.86, "HSE06-D3(BJ)": 2.38}, "dipole_e_Å": -0.39}, {"state": "saddle 1", "is": "a saddle", "energy_eV": 0.48, "lengths_Å": {"H75–P8": 2.29, "S74–Ga4": 2.95, "S74–H75": 1.37}, "angles_deg": {"S74–H75–P8": 156, "H75–S74–Ga4": 104}, "stiff_vibrations_per_cm": [2331, 2395], "bonded_neighbours_Å": {"Ga4": "P2 2.33, P16 2.33, P1 2.36", "P8": "Ga11 2.30, Ga10 2.30, Ga20 2.39", "S74": "H75 1.37, Ga5 2.38", "H75": "S74 1.37"}, "bader_charges_e": {"Ga4": 0.87, "P8": -0.79, "S74": -0.51, "H75": 0.06}, "gap_eV": {"r²SCAN+rVV10": 1.93, "HSE06-D3(BJ)": 2.41}, "dipole_e_Å": -0.28}, {"state": "intermediate 1", "is": "a minimum", "energy_eV": 0.45, "lengths_Å": {"H75–P8": 2.21, "S74–Ga4": 2.54, "S74–H75": 1.38}, "stiff_vibrations_per_cm": [2155, 2396], "bonded_neighbours_Å": {"Ga4": "P2 2.35, P16 2.35, P1 2.40, S74 2.54", "P8": "Ga11 2.30, Ga10 2.30, Ga20 2.39", "S74": "H75 1.38, Ga4 2.54, Ga5 2.54", "H75": "S74 1.38"}, "bader_charges_e": {"Ga4": 0.91, "P8": -0.8, "S74": -0.54, "H75": 0.09}, "gap_eV": {"r²SCAN+rVV10": 1.95, "HSE06-D3(BJ)": 2.43}, "dipole_e_Å": -0.23}, {"state": "saddle 2", "is": "a saddle", "energy_eV": 0.71, "lengths_Å": {"H75–P8": 1.55, "S74–Ga4": 2.42, "S74–H75": 1.89}, "angles_deg": {"S74–H75–P8": 164, "H75–S74–Ga4": 102}, "stiff_vibrations_per_cm": [2407], "bonded_neighbours_Å": {"Ga4": "P2 2.34, P16 2.37, P1 2.44, S74 2.42", "P8": "H75 1.55, Ga11 2.32, Ga10 2.32, Ga20 2.41", "S74": "Ga5 2.42, Ga4 2.42", "H75": "P8 1.55"}, "bader_charges_e": {"Ga4": 0.94, "P8": -0.61, "S74": -0.81, "H75": 0.05}, "gap_eV": {"r²SCAN+rVV10": 1.79, "HSE06-D3(BJ)": 2.28}, "dipole_e_Å": -0.31}, {"state": "the path's end", "is": "a minimum", "energy_eV": 0.7, "lengths_Å": {"H75–P8": 1.46, "S74–Ga4": 2.38, "S74–H75": 2.2}, "stiff_vibrations_per_cm": [1906, 2407], "bonded_neighbours_Å": {"Ga4": "P2 2.34, P16 2.39, P1 2.45, S74 2.38", "P8": "H75 1.46, Ga11 2.33, Ga10 2.33, Ga20 2.41", "S74": "Ga4 2.38, Ga5 2.38", "H75": "P8 1.46"}, "bader_charges_e": {"Ga4": 0.94, "P8": -0.34, "S74": -0.85, "H75": -0.17}, "gap_eV": {"r²SCAN+rVV10": 1.71, "HSE06-D3(BJ)": 2.22}, "dipole_e_Å": -0.34}]}, "structures": {"about": "Positions in Å of the reacting groups and the atoms that hold them, with the vacuum along +z. The slab is periodic in its plane, so two bonded atoms may be printed a cell apart. The minima and saddles are r²SCAN+rVV10's.", "the path's start": "P1 -0.02 1.11 15.19; P2 3.87 1.36 14.84; Ga4 1.78 2.34 14.55; Ga5 5.94 2.64 15.04; P8 3.84 6.61 15.15; Ga10 1.90 7.71 14.55; Ga11 5.79 7.72 14.56; P16 1.92 4.05 13.02; Ga20 3.89 5.38 13.12; S74 5.81 3.72 16.99; H75 4.95 4.66 16.55", "saddle 1": "P1 0.05 1.22 15.25; P2 3.86 1.07 14.63; Ga4 2.00 2.46 14.79; Ga5 5.66 2.57 14.94; P8 3.85 6.69 15.11; Ga10 1.88 7.73 14.52; Ga11 5.80 7.75 14.52; P16 1.96 4.04 13.07; Ga20 3.86 5.43 13.08; S74 4.14 3.43 16.57; H75 4.20 4.77 16.30", "saddle 2": "P1 0.12 1.31 15.28; P2 3.85 1.05 14.64; Ga4 2.15 2.63 14.98; Ga5 5.54 2.63 14.98; P8 3.84 6.72 14.93; Ga10 1.79 7.73 14.53; Ga11 5.90 7.73 14.53; P16 1.95 4.01 13.06; Ga20 3.84 5.38 12.93; S74 3.85 3.63 16.37; H75 3.84 5.43 15.79", "the path's end": "P1 0.12 1.31 15.28; P2 3.85 1.03 14.64; Ga4 2.17 2.62 15.01; Ga5 5.52 2.62 15.01; P8 3.84 6.80 14.86; Ga10 1.75 7.77 14.52; Ga11 5.94 7.77 14.52; P16 1.95 4.00 13.07; Ga20 3.85 5.36 12.92; S74 3.84 3.57 16.41; H75 3.84 5.69 15.81"}, "run_times": ["relaxations with the learned potential PET-MAD and D3(BJ) (75 atoms): 34 s on 8 vCPUs (AMD EPYC).", "search for the step's paths with the learned potential PET-MAD and D3(BJ) (75 atoms): 1,713 s on 16 vCPUs (AMD EPYC).", "r²SCAN+rVV10 relaxation in VASP, with the learned potential PET-MAD choosing the steps, 4 runs (75 atoms): 844 to 1,523 s each on 32 vCPUs (AMD EPYC).", "r²SCAN+rVV10 single point in VASP, after a rough start in RPBE, 10 runs (75 atoms): 367 to 909 s each on 32 vCPUs (AMD EPYC, Intel Xeon).", "r²SCAN+rVV10 search for saddles and their ends in VASP, with the learned potential PET-MAD choosing the steps (75 atoms): 13,353 s on 32 vCPUs (AMD EPYC).", "r²SCAN+rVV10 relaxation in VASP, by a preconditioned L-BFGS (75 atoms): 2,204 s on 32 vCPUs (AMD EPYC).", "rev-vdW-DF2 single point in VASP, after a rough start in RPBE, 7 runs (75 atoms): 198 to 360 s each on 32 vCPUs (AMD EPYC, Intel Xeon).", "RPBE single point in VASP, after a rough start in RPBE, 7 runs (75 atoms): 162 to 623 s each on 32 vCPUs (AMD EPYC).", "HSE06-D3(BJ) single point in VASP, after a rough start in RPBE, 7 runs (75 atoms): 1,300 to 2,877 s each on 32 vCPUs (AMD EPYC, Intel Xeon).", "r²SCAN+rVV10 force constants by finite differences in VASP, 6 runs (75 atoms): 9,761 to 16,477 s each on 32 vCPUs (AMD EPYC, Intel Xeon).", "search for the lowest product with the learned potential PET-MAD and D3(BJ) (75 atoms): 167 s on 16 vCPUs (AMD EPYC)."]}